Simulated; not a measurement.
{"formula": "Zr4GaC2", "space_group": "Cmcm", "property": "electron–phonon coupling and superconductivity", "method": {"name": "Harmonic phonons and their coupling to the electrons by linear response in r²SCAN, without spin–orbit coupling, and then the isotropic Eliashberg equations, with an assumed μ* of 0.13, the conventional value (arXiv:cond-mat/9604124), which we take at the phonons' root mean square energy", "program": "dft", "known_error": "In our tests on 39 superconductors it gave 0.3 to 5.5 times the measured transition temperature, and typically 1.3 times, on 20 its λ was typically 1.5 times the value inferred from experiment, and a few metals that hardly superconduct, or don't, got transitions of up to 12 K."}, "notes": ["The mesh of phonons stands for a supercell 12 Å wide. The electrons' smearing of 0.4 eV, with which the phonons were calculated, can hide a weak charge-density wave. For the sums over the Fermi surface, the phonons and their coupling were interpolated onto a much denser mesh.", "A transition temperature of zero means that none was found down to 0.1 K.", "Our own script gets the gap at 0 K, which is Δ and not 2Δ, from the isotropic transition by Mitrović's fit, the coherence length from that gap, and the penetration depth from λ and the plasma energy, as means over directions for a crystal without defects."], "caution": "Some of these results are doubtful; see the notes after them.", "structure": {"cell": {"a": 3.424, "b": 11.355, "c": 11.876}, "sites": [["Zr", "4a", 0, 0, 0], ["Zr", "4c", 0, 0.4239, 0.25], ["Zr", "8f", 0, 0.2621, 0.6068], ["Ga", "4c", 0, 0.1102, 0.25], ["C", "8f", 0, 0.3637, 0.0601]], "relaxed_in": "r²SCAN", "starting_structure": "a calculated one from the Alexandria database"}, "values": {"electron_phonon_coupling_lambda": 0.37, "lambda_by_the_element_that_moves": {"Zr": 0.22, "Ga": 0.06, "C": 0.09}, "three_lowest_branches_share_of_lambda_percent": 16, "most_strongly_coupled_share_of_the_zone_that_gives_half_of_lambda_percent": 44, "superconducting_temperature_K": 0.24, "superconducting_temperature_at_other_mu_star_K": {"0.10": 0.66, "0.16": 0}, "superconducting_temperature_anisotropic_K": 0.26, "superconducting_temperature_by_mcmillans_formula_K": 0.28, "superconducting_temperature_by_allen_and_dynes_formula_K": 0.29, "superconducting_gap_meV": 0.036, "london_penetration_depth_nm": 68, "coherence_length_nm": 1700, "sommerfeld_coefficient_with_phonon_enhancement_mJ_per_K2_per_mol_of_formula_units": 10, "states_of_both_spins_at_fermi_level_per_eV_per_atom": 0.45, "plasma_energy_eV": 3.4, "root_mean_square_fermi_speed_1e6_m_per_s": 0.4, "coupling_weighted_logarithmic_mean_phonon_energy_meV": 25, "coupling_weighted_root_mean_square_phonon_energy_meV": 35, "lambda_times_mean_square_phonon_energy_meV2": 450, "phonon_energy_below_which_half_of_lambda_lies_meV": 23, "highest_phonon_energy_meV": 69}, "ground_state": {"method": "r²SCAN", "program": "dft", "energy_above_hull_meV_per_atom": 30, "magnetic_order": "none"}, "notes_on_the_results": {"notes": ["The anisotropic transition temperature is from equations that let the gap vary over the Fermi surface, and follow the density of states away from the Fermi level. At a quarter of that temperature, the middle 90% of the states at the Fermi level have gaps of 0.031 to 0.045 meV, a spread of 37% of their mean. With a transition under 1 K, that spread is unsure, and isn't among the values.", "With an eighth of the points on the mesh for the Fermi surface, λ comes out within 1%, and the transition within 0.1 K. The full mesh's density of states is within 3% of the converged one. The phonons' own mesh wasn't refined. At q = (0, 0, 0.5), q = (0, 1, 0.5) and q = (0.5, 0.5, 0.5) in the reciprocal axes of the cell that is given, where a distortion would double the primitive cell, the phonons are merely interpolated, so an instability there could be missed."]}, "run_times": {"this_property": ["r²SCAN single point, 2 runs (14 atoms): 7 s (48 k-points) and 16 s (450 k-points) on 4 vCPUs.", "r²SCAN relaxation (14 atoms, 192 k-points, 3 steps): 27 s on 4 vCPUs (Intel Xeon Platinum 8488C).", "r²SCAN DFPT electron–phonon coupling with its ground state, Boltzmann resistivity and Eliashberg equations (14 atoms, 324 k-points, 12-point q-mesh, 6,144-point fine k- and q-mesh): 50 min on 60 vCPUs (Intel Xeon).", "Together these used 50 vCPU-hours."]}}